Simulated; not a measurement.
{"series": "Ni(CO)2* → Ni(CO)* + CO* on NiSi₂(111)", "what_changes": "the layer that covers the face", "about": "These values are gathered from the members' own records, and the series may have further members that aren't given here. A pair of members is compared in the methods that have both. The methods disagree on it if two put it in opposite orders, each by more than any stated margin, and it's otherwise too close to tell if one is within that margin. Signs are counted likewise. A percentage is null where the mean size is within the margin. Agreement between methods doesn't show that they're right.", "quantities": [{"quantity": "the top above the reactants, in eV", "methods_and_checks": ["Plane-wave PAW DFT. rev-vdW-DF2 made the structures and vibrations, from starts that learned potentials proposed, and r²SCAN+rVV10, optB88-vdW and RPBE are single points on those structures. optB88-vdW is close kin to rev-vdW-DF2, so their agreement shows little. RPBE has no dispersion, so it binds large fragments too weakly, to the slab and to each other. A star marks what is adsorbed. Energies are electronic, with no zero-point energy unless they say so. PET-MAD ran with D3 dispersion. A covered cell keeps its whole layer, and no barrier to getting through that is counted. Against 15 barriers of small molecules on Ru, Rh, Ir and NiAl, derived from measurements (three are those of functionals that match molecular beams, one of them RPBE), the mean absolute error was 0.41 eV (46% of the mean size) in rev-vdW-DF2, 0.50 (55%) in r²SCAN+rVV10, 0.35 (39%) in optB88-vdW and 0.16 (18%) in RPBE. On average rev-vdW-DF2 put the 7 from the gas 0.56 eV (77%) too low, the 5 splittings on the surface 0.29 eV (31%) too low and the 3 recombinations 0.28 eV (22%) too high. In rev-vdW-DF2, 29 differences between them of over 0.2 eV (0.87 on average) were 58% off, and 86% had the right sign. So rev-vdW-DF2 missed our pass mark (0.2 eV and 25%, with differences under 50% off and 85% right in sign). RPBE met it. Trends between faces are barely tested. No measured case had a halogen, a precursor or a large ligand, or was on Mo or a silicide. That check is of clean faces. Among spectators only two values were checked, water's binding among O on Ru and CO's barrier to burning among O on Rh (with 0.44 of a layer, against the measured 0.5), and the mean absolute error was 0.18 eV (20% of the mean size) in rev-vdW-DF2, 0.33 (37%) in r²SCAN+rVV10, 0.18 (21%) in optB88-vdW and 0.27 (30%) in RPBE. These are too few for a pass."], "members": [{"member": "none", "rev-vdW-DF2": 0.72, "r²SCAN+rVV10": 0.67, "optB88-vdW": 0.79, "RPBE": 0.74}, {"member": "Ni*, 18 in the cell, or 15.6 a nm²", "rev-vdW-DF2": 0.65, "r²SCAN+rVV10": 0.67, "optB88-vdW": 0.63, "RPBE": 0.65}], "agreement": {"margin": 0.05, "all methods but RPBE": {"on_each_member's_sign": {"agree": 2, "disagree": 0}, "on_each_pair's_order": {"agree": 0, "disagree": 0, "too_close_to_tell": 1}}, "all methods": {"on_each_member's_sign": {"agree": 2, "disagree": 0}, "on_each_pair's_order": {"agree": 0, "disagree": 0, "too_close_to_tell": 1}}, "r²SCAN+rVV10 against rev-vdW-DF2": {"on_each_member's_sign": {"agree": 2, "disagree": 0}, "on_each_pair's_order": {"agree": 0, "disagree": 0, "too_close_to_tell": 1}, "mean_difference": -0.015, "mean_absolute_difference_as_percent_of_the_mean_size": 5.1, "mean_absolute_difference_in_changes_between_members_as_percent_of_their_mean_size": 100.0}, "optB88-vdW against rev-vdW-DF2": {"on_each_member's_sign": {"agree": 2, "disagree": 0}, "on_each_pair's_order": {"agree": 1, "disagree": 0}, "mean_difference": 0.025, "mean_absolute_difference_as_percent_of_the_mean_size": 6.6, "mean_absolute_difference_in_changes_between_members_as_percent_of_their_mean_size": 128.6}, "RPBE against rev-vdW-DF2": {"on_each_member's_sign": {"agree": 2, "disagree": 0}, "on_each_pair's_order": {"agree": 1, "disagree": 0}, "mean_difference": 0.01, "mean_absolute_difference_as_percent_of_the_mean_size": 1.5, "mean_absolute_difference_in_changes_between_members_as_percent_of_their_mean_size": 28.6}}}]}